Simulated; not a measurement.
{"formula": "Sr2HfTiO6", "space_group": "Fm-3m", "property": "orbital make-up of the electronic states", "method": {"name": "r²SCAN, with Löwdin's projections of the states", "program": "our DFT code", "known_error": "In our tests on 61 crystals, our DFT code and VASP agreed within 0.05 eV on a centre and 1 point on a share nine times in ten, but another choice of orbitals often changes a share by 10 to 60% of itself, and typically moves a centre by 0.1 eV, or by 0.3 for an early metal's d and 0.7 for a metal's p."}, "notes": ["Our DFT code projects the states on free atoms' orbitals, made orthogonal by Löwdin's method, and our own script averages over energy, so counts and shares are approximate.", "A shell's centre is the mean energy of the middle 80% of its filled states, over all its element's atoms, and its marks are the means around their 10% and 90% points. Its count includes its share of the bonds, so a formally empty shell has one too.", "What a shell has below the lowest energy that is counted, as in the 2s bands of N, O and F, is left out, so its count can be short.", "Energies are from the valence-band top, and states are counted down to −12 eV. A shell may have gaps between its marks, so its centre is a mean and needn't be a level. Weight in a distant band can pull a mark far out, and the centre too.", "The shares of the highest filled and the lowest empty state are means over any states that are degenerate with them. Those within 0.3 eV can differ, since a flatter band nearby can outweigh that state.", "The rest of the states lies in shells that aren't named, such as most elements' outer s, or in no orbital, as between the atoms. Most metals' empty p shells aren't projected on, so their neighbours' counts and shares take in part of that weight.", "The empty d shell of Sr is projected on for the shares, and not for the counts.", "The d shell of Sr is wide enough to take in part of the neighbours' states, so its weight in the filled states can be too high.", "These states are calculated without spin–orbit coupling, which would split Hf 5d.", "The remaining notes are on the crystal's structure and ground state.", "In a wide-gap oxide of Ti, V, Nb, Ta, Mo or W, the gap in r²SCAN is typically 0 to 15% below the measured edge of absorption, by our tests."], "values": {"filled_shells": {"Hf 5d": {"electrons_per_atom": 1.8, "centre_eV": -3.18, "lower_mark_eV": -4.1, "upper_mark_eV": -1.7}, "Ti 3d": {"electrons_per_atom": 2.0, "centre_eV": -3.25, "lower_mark_eV": -4.2, "upper_mark_eV": -1.9}, "O 2p": {"electrons_per_atom": 5.1, "centre_eV": -2.11, "lower_mark_eV": -3.9, "upper_mark_eV": -0.6}}, "shares_within_0.3_eV_of_the_valence_band_top_percent": {"O 2p": 97, "Sr 4d": 2, "the rest": 1}, "shares_within_0.3_eV_of_the_conduction_band_bottom_percent": {"Ti 3d": 73, "Hf 5d": 19, "O 2p": 4, "Sr 4d": 4, "the rest": 1}, "shares_of_the_highest_filled_state_percent": {"O 2p": 99, "the rest": 1}, "shares_of_the_lowest_empty_state_percent": {"Ti 3d": 69, "Hf 5d": 23, "Sr 4d": 6, "O 2p": 2}}, "structure": {"cell": {"a": 8.02}, "sites": [["Sr", "8c", 0.25, 0.25, 0.25], ["Hf", "4a", 0, 0, 0], ["Ti", "4b", 0.5, 0.5, 0.5], ["O", "24e", 0.2565, 0, 0]], "relaxed_in": "r²SCAN", "starting_structure": "a calculated one from the Alexandria database"}, "ground_state": {"method": "r²SCAN", "program": "our DFT code", "energy_above_hull_meV_per_atom": 23, "magnetic_order": "none"}, "run_times": {"this_property": ["Our DFT code, r²SCAN single point with density of states, 2 runs (10 atoms, 6×6×6 k-mesh, 12×12×12 k-mesh for the density of states): 6 to 8 s each on 16 vCPUs (AMD EPYC).", "Of these, the runs added for the analysis of the shells (methods run: r²SCAN) used 2.1 vCPU-minutes.", "Of these, the runs added for the analysis of the band edges (methods run: r²SCAN) used 96 vCPU-seconds.", "A calculation may also rest on runs that weren't added for it."]}}